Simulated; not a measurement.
{"formula": "Li4Co3O7", "space_group": "P-1", "property": "Bader charges", "method": {"name": "r²SCAN+U (U = 2.3 eV on Co), with Bader's analysis of the density", "program": "our DFT code", "known_error": "In our tests on over 100 crystals, our DFT code's and VASP's mean charges of an element differed by 0.01 e in the median, and by about 0.3 e at most, in perchlorates, where our DFT code's match a calculation with all the electrons."}, "notes": ["Sites are numbered by element in the order of the structure's list, and are given only where an element's atoms differ by 0.05 e or more.", "A Bader charge is not an oxidation state: in a salt it's usually smaller, and in an alloy it also counts how the atoms share the space.", "Our own script averages the atoms' charges, and gives any maximum of the density on a bond between two like atoms of a non-metal or metalloid to those atoms.", "The remaining notes are on the crystal's structure and ground state.", "In our tests on oxides, the gap in r²SCAN with a U missed measured ones by 0.5 eV on average, and was about as often too wide as too narrow.", "r²SCAN+U can choose the wrong magnetic order, or give one to a crystal that really has none."], "structure": {"cell": {"a": 4.856, "b": 5.67, "c": 8.485, "alpha": 90.92, "beta": 95.73, "gamma": 106.51}, "sites": [["Li", "1a", 0, 0, 0], ["Li", "1c", 0, 0.5, 0], ["Li", "2i", 0.1422, 0.2915, 0.2848], ["Li", "2i", 0.2829, 0.5713, 0.5742], ["Li", "2i", 0.416, 0.8495, 0.8591], ["Co", "2i", 0.1426, 0.7853, 0.2848], ["Co", "2i", 0.2862, 0.0712, 0.5715], ["Co", "2i", 0.4345, 0.3594, 0.859], ["O", "2i", 0.0059, 0.7731, 0.4916], ["O", "2i", 0.1479, 0.51, 0.7863], ["O", "2i", 0.1519, 0.0604, 0.7794], ["O", "2i", 0.3013, 0.8119, 0.0885], ["O", "2i", 0.3162, 0.3426, 0.067], ["O", "2i", 0.4211, 0.0859, 0.3683], ["O", "2i", 0.4326, 0.6281, 0.3472]], "relaxed_in": "r²SCAN+U (U = 2.3 eV on Co)", "starting_structure": "a calculated one from the Alexandria database"}, "values": {"mean_charges_e": {"Li": 0.9, "Co": 1.54, "O": -1.17}, "charges_of_unlike_sites_e": {"Co1": 1.48, "Co2": 1.48, "Co3": 1.65, "O1": -1.18, "O2": -1.22, "O3": -1.17, "O4": -1.17, "O5": -1.14, "O6": -1.17, "O7": -1.16}, "mean_basin_volumes_Å3": {"Li": 2.8, "Co": 6.9, "O": 11.4}}, "ground_state": {"method": "r²SCAN+U", "program": "our DFT code", "energy_above_hull_meV_per_atom": 7, "magnetic_order": "antiferromagnetic"}, "run_times": {"this_property": ["Our DFT code, r²SCAN+U single point with Bader charges (56 atoms, 96 k-points, spin-polarised): 4.2 min on 16 vCPUs (AMD EPYC)."]}}